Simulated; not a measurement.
{"formula": "SmMnSi2", "space_group": "Cmcm", "property": "orbital make-up of the electronic states", "method": {"name": "r²SCAN, with Löwdin's projections of the states", "program": "our DFT code", "known_error": "In our tests on 61 crystals, our DFT code and VASP agreed within 0.05 eV on a centre and 1 point on a share nine times in ten, but another choice of orbitals often changes a share by 10 to 60% of itself, and typically moves a centre by 0.1 eV, or by 0.3 for an early metal's d and 0.7 for a metal's p."}, "notes": ["Our DFT code projects the states on free atoms' orbitals, made orthogonal by Löwdin's method, and our own script averages over energy, so counts and shares are approximate.", "A shell's centre is the mean energy of the middle 80% of its filled states, over all its element's atoms, and its marks are the means around their 10% and 90% points. Its count includes its share of the bonds, so a formally empty shell has one too.", "Energies are from the Fermi level, and states are counted down to −12 eV, or −17 for Sm 5d and Si 3p. A shell may have gaps between its marks, so its centre is a mean and needn't be a level. Weight in a distant band can pull a mark far out, and the centre too.", "Densities of states are of both spins, and are converged to about 5%, except beside narrow peaks and in dips. Those at the Fermi level are averaged over about 0.1 eV, so beside a steep edge they take in its tail.", "The rest of the states lies in shells that aren't named, such as most elements' outer s, or in no orbital, as between the atoms. Most metals' empty p shells aren't projected on, so their neighbours' counts and shares take in part of that weight.", "The d shell of Sm is wide enough to take in part of the neighbours' states, so its weight in the filled states and at the Fermi level can be too high.", "The remaining notes are on the crystal's structure and ground state.", "Sm is calculated as trivalent, with its 4f electrons held in the core, so their moment and levels are left out. Its PAW file is pslibrary's, regenerated with an added f projector that was set by agreement with VASP.", "r²SCAN can give a metal moments that are too large, or that the real one lacks, and can choose the wrong order."], "caution": "The crystal's structure or ground state is in some doubt; see the notes after the results.", "values": {"filled_shells": {"Sm 5d": {"electrons_per_atom": 2.4, "centre_eV": -2.74, "lower_mark_eV": -8.1, "upper_mark_eV": -0.5}, "Mn 3d": {"electrons_per_atom": 5.8, "centre_eV": -2.58, "lower_mark_eV": -4.3, "upper_mark_eV": -0.7}, "Si 3p": {"electrons_per_atom": 3.0, "centre_eV": -3.69, "lower_mark_eV": -7.3, "upper_mark_eV": -1.4}}, "states_at_the_fermi_level_per_eV_per_atom": 0.28, "mean_states_per_eV_per_atom_in_ranges_from_the_fermi_level": {"−1.5 to 0 eV": 0.48, "−0.3 to 0 eV": 0.39, "0 to 0.3 eV": 0.31, "0 to 1.5 eV": 0.53}, "shares_at_the_fermi_level_percent": {"Mn 3d": 41, "Sm 5d": 24, "Si 3p": 19, "the rest": 16}, "states_at_the_fermi_level_per_eV_per_atom_of_its_element": {"Sm 5d": 0.28, "Mn 3d": 0.46, "Si 3p": 0.11}}, "structure": {"cell": {"a": 4.088, "b": 17.444, "c": 4.026}, "sites": [["Sm", "4c", 0, 0.1002, 0.25], ["Mn", "4c", 0, 0.7504, 0.25], ["Si", "4c", 0, 0.3278, 0.25], ["Si", "4c", 0, 0.4652, 0.25]], "relaxed_in": "r²SCAN", "starting_structure": "a calculated one from the Materials Project"}, "ground_state": {"method": "r²SCAN", "program": "our DFT code", "energy_above_hull_meV_per_atom": 0, "magnetic_order_without_4f_moments": "antiferromagnetic"}, "notes_on_the_results": {"notes": ["Within 1.5 eV of the Fermi level the density of states, per eV and atom and averaged over about 0.1 eV, is highest (0.71) at +1.25 eV. Within 1.5 eV of the Fermi level it is lowest (0.26) at +0.05 eV.", "The remaining notes are on the crystal's structure and ground state.", "In its magnetic order, a distortion shifts atoms by up to 0.03 Å, which is averaged out in the structure that is given."]}, "run_times": {"this_property": ["Our DFT code, r²SCAN single point with density of states (16 atoms, 180 k-points, 1,152-point k-mesh for the density of states, spin-polarised): 60 s on 16 vCPUs (AMD EPYC)."]}}